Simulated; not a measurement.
{"film": "amorphous InGaZnO₄ of low density (5.24 g/cm³)", "defect": "one added H", "method": "Plane-wave PAW DFT in VASP 6.6.1, with the potentials In_d, Ga_d_GW, Zn, O and H, at 450 eV, in a periodic amorphous cell of about 72 metal atoms, made self-consistent at the one k-point (¼, ¼, ¼). Each run begins with a rough one in PBEsol, which in a charged cell gives a BRMIX warning, as it starts from neutral atoms. Every run is a single point at a structure that r²SCAN relaxed in our DFT code, in a cell that a learned potential had quenched. A defect's structure is a minimum from a search about one site. It needn't be the lowest there, nor its charge the stable one. The cell has one defect for about 100 O, and a uniform background cancels any charge. Its O are matched to the perfect film's by the least movement, which also names any vacant site, and a distance from the defect is from the nearest of that site and its H. r²SCAN and LAK are meta-GGAs, and HSE06 is a screened hybrid. A hyperfine coupling, as ESR or ENDOR sees it, is between the cell's one unpaired electron and a nucleus, with the atoms at rest, scalar relativity and no spin–orbit coupling. It has an isotropic (Fermi contact) part and a dipolar one, and its principal values include both. The core's polarisation is included for O, and left out for the metals. The nuclear g-factors are 5.586 for ¹H, −0.758 for ¹⁷O, 1.231 for ¹¹⁵In, 1.344 for ⁶⁹Ga and 0.350 for ⁶⁷Zn, from PySCF's table. An atom's spin is that within its own sphere, so the atoms' spins add up to less than one, and H's small sphere holds only about 37% of a neutral H atom's. The spread is the share of the atoms over which the spin lies, by the participation ratio of their spins' sizes. The pattern's standard deviation is that in field of all the ESR lines together, resolved splittings included, from the couplings of all the cell's In, Ga and H, taken as those isotopes, over all directions, at a g of 2 and in a much greater field. It isn't one line's width, and where one nucleus gives most of it, ESR may see separate lines. In, Ga and Zn count as bonded to O within 2.65, 2.35 and 2.5 Å, and to H within 2.45, 2.2 and 2.25, and H to O within 1.3.", "film's_making": "The film is modelled by 8 cubic, periodic and stoichiometric cells of 168 atoms, with no surface and no hydrogen of their own. A learned potential cooled each from a melt, at 10 K/ps from 1,900 to 700 K, in a swollen box that it then released, which left it less dense, with wider voids. r²SCAN relaxed the cells to zero pressure, though a cube keeps a shear stress of about 1 GPa, and aged them: it put a vacancy (neutral, and +2) or a proton at each O, or a hydride beside each metal atom, relaxed, undid that and relaxed again, and kept any form that was over 0.04 eV lower with no O–O or metal–metal bond. A wider search can still find lower ones. A sputtered or ALD film isn't made so, and its structure may differ.", "known_errors": "Such a form is almost never the stable one, and many sites have none. Of about 2,100, 99% lay over the mean of the two neighbouring charges in HSE06, and a neutral H atom by 1.7 to 3.2 eV. In eight small radicals in r²SCAN, each element's largest principal values were on average within 3% of those of PySCF with all electrons. In another, whose spin lies in a p orbital of O, r²SCAN's isotropic part there was 50% too large, and HSE06's 4%. At a Zn with spin in its d shell, the core's term that is left out can exceed the isotropic coupling. In six defects' cells in r²SCAN, four k-points moved the largest isotropic coupling by at most 3%, though in three the gap closed, so a larger cell, which wasn't tried, might not hold the electron so. LAK's and HSE06's values are at r²SCAN's structure, and would differ at their own. No second code has repeated a film.", "lab_check": "Against the largest principal values at ten nuclei, of interstitial Zn in ZnSe, H in CaF₂, muonium in MgO and the radicals ZnH, GaO and InO, HSE06's median miss was 5%, with eight within 30%, which passes our bars of 15% and three quarters. r²SCAN's was 5%, and LAK's 6%. But the only Ga and In among them, in GaO and InO, were 46 and 68% too small in HSE06, 30 and 44% in r²SCAN, and 10 and 12% in LAK. We found no measured coupling of a vacancy, or in a film.", "series": "Hyperfine couplings: added H atoms in amorphous InGaZnO₄ of low density (5.24 g/cm³)", "cell": {"name": "cell 7, site 163", "atoms_with_no_defect": "In24 Ga24 Zn24 O96", "side_Å": 13.43, "film's_density_g/cm³": 5.24}, "charge": "0", "hydrogen_is": "H on metal", "about_this_form": ["This form is a minimum in r²SCAN, but not in HSE06. Relaxing it in HSE06 in our DFT code led to another structure, with a move of 3.3 Å and a formation energy about 2.4 eV lower, whose highest electron lies in the conduction band. All values here, HSE06's included, are at r²SCAN's structure."], "electrons": "one fewer than O²⁻, OH⁻, H⁻ and H₂ need, as with a neutral H atom or a hole on O", "spin's_spread": {"r²SCAN": 0.037, "LAK": 0.038, "HSE06": 0.034}, "atom_with_the_most_spin_in_its_sphere": {"r²SCAN": "H 168", "LAK": "H 168", "HSE06": "H 168"}, "nuclei,_which_are_any_H_and_the_atoms_with_the_most_spin_or_contact_density": [{"nucleus": "¹H of atom 168", "neighbours_(and_how_many_O_each_metal_has)": "Zn at 1.77 Å (4 O), In at 2.38 Å (5 O); nearest O at 2.29 and 2.43 Å", "spin_in_s,_p_and_d": {"r²SCAN": "0.213 0.001 0.000", "LAK": "0.211 0.000 0.000", "HSE06": "0.236 0.000 0.000"}, "isotropic_coupling_MHz": {"HSE06": 897}, "principal_values_MHz": {"HSE06": [892, 895, 902]}}, {"nucleus": "¹⁷O of atom 125", "from_the_defect_Å": 2.43, "in_the_perfect_film": "Zn at 1.87 Å (4 O), In at 2.00 Å (4 O), In at 2.16 Å (6 O)", "moved_from_there_Å": 0.08, "spin_in_s,_p_and_d": {"r²SCAN": "0.003 0.150 0.000", "LAK": "0.004 0.160 0.000", "HSE06": "0.003 0.154 0.000"}, "isotropic_coupling_MHz": {"HSE06": -16.4}, "principal_values_MHz": {"HSE06": [13.2, 13.4, -75.8]}}, {"nucleus": "¹⁷O of atom 113", "neighbours_(and_how_many_O_each_metal_has)": "Zn at 1.95 Å (4 O), Zn at 1.97 Å (4 O), In at 2.12 Å (6 O), In at 2.37 Å (6 O)", "from_the_defect_Å": 2.49, "in_the_perfect_film": "Zn at 1.94 Å (4 O), Zn at 1.96 Å (4 O), In at 2.11 Å (6 O), In at 2.43 Å (6 O)", "moved_from_there_Å": 0.09, "spin_in_s,_p_and_d": {"r²SCAN": "0.004 0.091 0.000", "LAK": "0.004 0.097 0.000", "HSE06": "0.004 0.086 0.000"}, "isotropic_coupling_MHz": {"HSE06": -31.1}, "principal_values_MHz": {"HSE06": [-14.3, -14.5, -64.4]}}, {"nucleus": "⁶⁷Zn of atom 61", "neighbours": "O at 1.90, 1.95, 2.07 and 2.11 Å; H at 1.77 Å; nearest metal Ga at 2.91 Å", "from_the_defect_Å": 1.77, "in_the_perfect_film": "O at 1.87, 1.94, 2.05 and 2.10 Å; nearest metal Ga at 2.87 Å", "moved_from_there_Å": 0.16, "spin_in_s,_p_and_d": {"r²SCAN": "-0.017 -0.004 0.091", "LAK": "-0.018 -0.007 0.098", "HSE06": "-0.017 -0.002 0.078"}, "isotropic_coupling_MHz": {"HSE06": -77.4}, "principal_values_MHz": {"HSE06": [-62.9, -74.0, -95.2]}}, {"nucleus": "¹¹⁵In of atom 8", "from_the_defect_Å": 2.72, "in_the_perfect_film": "O at 2.00, 2.05, 2.06 and 2.14 Å; nearest metal Zn at 3.19 Å", "moved_from_there_Å": 0.05, "spin_in_s,_p_and_d": {"r²SCAN": "-0.003 -0.004 0.000", "LAK": "-0.004 -0.005 -0.001", "HSE06": "-0.004 -0.005 -0.001"}, "isotropic_coupling_MHz": {"HSE06": -96}, "principal_values_MHz": {"HSE06": [-93, -96, -98]}}, {"nucleus": "¹¹⁵In of atom 3", "neighbours": "O at 2.11, 2.11, 2.17, 2.19 and 2.34 Å; H at 2.38 Å; nearest metal Ga at 2.84 Å", "from_the_defect_Å": 2.38, "in_the_perfect_film": "O at 2.09, 2.09, 2.16, 2.20 and 2.35 Å; nearest metal Ga at 2.84 Å", "moved_from_there_Å": 0.1, "spin_in_s,_p_and_d": {"r²SCAN": "-0.001 0.003 0.006", "LAK": "-0.001 0.003 0.006", "HSE06": "-0.002 0.003 0.006"}, "isotropic_coupling_MHz": {"HSE06": -45.4}, "principal_values_MHz": {"HSE06": [-27.9, -53.7, -54.7]}}, {"nucleus": "¹¹⁵In of atom 21", "neighbours": "O at 2.13, 2.18, 2.18, 2.23, 2.25 and 2.31 Å; nearest metal Zn at 3.17 Å", "from_the_defect_Å": 3.55, "in_the_perfect_film": "O at 2.13, 2.16, 2.17, 2.23, 2.27 and 2.35 Å; nearest metal Zn at 3.15 Å", "moved_from_there_Å": 0.05, "spin_in_s,_p_and_d": {"r²SCAN": "-0.001 -0.001 0.000", "LAK": "-0.002 -0.002 0.000", "HSE06": "-0.001 -0.001 0.000"}, "isotropic_coupling_MHz": {"HSE06": -35.0}, "principal_values_MHz": {"HSE06": [-34.3, -35.0, -35.7]}}], "ESR_pattern's_standard_deviation_mT": {"whole": {"r²SCAN": 18.5, "LAK": 19.7, "HSE06": 20.1}, "without_the_nucleus_that_adds_most": {"r²SCAN": 11.2, "LAK": 13.4, "HSE06": 12.2}}, "run_times": ["r²SCAN single point with spin, and hyperfine couplings, in VASP (169 atoms): 2,105 s on 16 vCPUs (Intel Xeon).", "LAK single point with spin, and hyperfine couplings, in VASP (169 atoms): 2,241 s on 16 vCPUs (Intel Xeon).", "HSE06 single point with spin, and hyperfine couplings, in VASP (169 atoms): 3,133 s on 32 vCPUs (Intel Xeon)."]}